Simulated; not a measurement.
{"formula": "Rb2AgInCl6", "space_group": "R-3", "property": "Bader charges", "method": {"name": "r²SCAN+rVV10, with Bader's analysis of the density", "program": "our DFT code", "known_error": "In our tests on over 100 crystals, our DFT code's and VASP's mean charges of an element differed by 0.01 e in the median, and by about 0.3 e at most, in perchlorates, where our DFT code's match a calculation with all the electrons."}, "notes": ["A Bader charge is not an oxidation state: in a salt it's usually smaller, and in an alloy it also counts how the atoms share the space.", "Our own script averages the atoms' charges, and gives any maximum of the density on a bond between two like atoms of a non-metal or metalloid to those atoms.", "The remaining notes are on the crystal's structure and ground state.", "r²SCAN+rVV10 puts Cu's and Ag's filled d levels too high, so such a compound's gap is typically 1 to 2 eV too narrow, and can close."], "values": {"mean_charges_e": {"Rb": 0.89, "Ag": 0.67, "In": 1.72, "Cl": -0.69}, "mean_basin_volumes_Å3": {"Rb": 28.6, "Ag": 18.2, "In": 13.5, "Cl": 30.7}}, "structure": {"cell": {"a": 7.354, "c": 17.498}, "sites": [["Rb", "6c", 0, 0, 0.2488], ["Ag", "3a", 0, 0, 0], ["In", "3b", 0, 0, 0.5], ["Cl", "18f", 0.0127, 0.4589, 0.2489]], "relaxed_in": "r²SCAN+rVV10", "starting_structure": "a calculated one from the Open Quantum Materials Database"}, "ground_state": {"method": "r²SCAN+rVV10", "program": "our DFT code", "energy_above_hull_meV_per_atom": 0, "magnetic_order": "none"}, "run_times": {"this_property": ["Our DFT code, r²SCAN+rVV10 single point with Bader charges (10 atoms, 5×5×5 k-mesh): 30 s on 4 vCPUs (Intel Xeon)."]}}